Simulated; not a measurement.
{"formula": "CaF2", "space_group": "Fm-3m", "property": "a dopant's or impurity's charge states, levels and formation energy", "of": {"defect": "Cr on Ca's site"}, "series": ["Guests on Ca's site in CaF2 (Fm-3m)", "Cr on Ca's site in different crystals"], "results": {"r²SCAN": {"method": {"name": "r²SCAN supercell at one k-point, searched from several starting structures in PBEsol, corrected for its size, and set against HSE06's band edges", "program": "VASP 6.6.1 for the supercells and the alignment of the band edges, and our DFT code for the host's permittivities, gap in HSE06 and competing phases, with our own scripts for the search, the relaxations and the size correction", "known_error": "As it's run here, against 45 measured levels of 3d metals on a site (19 in Si or Ge), this method was 0.21 eV off on average, or 17% of the gap (101% at worst), and mostly too high, where guessing mid-gap is 24% off. Any that it didn't find in the gap (8) count as at its edge. That missed our pass mark, since it often mistook the change from one guest to another. As it's run here, 30 levels of 3d metals were 0.19 eV from measured ones on average, or 22% of their mean depth, and mostly too high. Any that it didn't find in the gap (1) count as at its edge. The tests of the method as it's run here weren't blind: the calculation, and our rules for which values count, were refined after results on those cases had been seen, though nothing was fitted to them. With earlier builds and no larger supercell, a blind test passed our mark on 28 levels of Ti to Cu, nearly all in tetrahedral semiconductors, whose depths were 0.18 eV from measured ones on average (21% of the mean depth), though both in gaps of over 3.5 eV were 0.8 eV too high. Formation energies were checked only for 8 interstitial 3d metals in Si, and were 0.43 eV (16%) from measured ones on average, and mostly too low.", "formation_energies": "They are VASP's, and aren't shifted to our DFT code's, since no repeat in that code gave one. Only one of the host's elements is set by our DFT code's formation energy of the host. VASP's PAW files here are lighter, and on 247 binary compounds such files' formation energies differed from our DFT code's by 2% on average, but by up to 0.6 eV an ion in oxides."}, "values": {"stable_charges": null, "transition_levels": null, "formation_energy_with_fermi_level_at_valence_band_top_eV": null, "formation_energy_with_fermi_level_in_mid_gap_eV": null}}, "HSE06": {"method": {"name": "HSE06 supercell at one k-point, with the atoms relaxed from where r²SCAN left them after a search in PBEsol, and also from where the other hybrid did, and corrected for its size", "program": "Our DFT code, after the semilocal runs in VASP 6.6.1, with our own scripts for the search, the relaxations and the size correction", "known_error": "As it's run here, against 45 measured levels of 3d metals on a site (19 in Si or Ge), this method was 0.18 eV off on average, or 16% of the gap (101% at worst), where guessing mid-gap is 24% off. Any that it didn't find in the gap (7) count as at its edge. That missed our pass mark, since it often mistook the change from one guest to another. As it's run here, 30 levels of 3d metals were 0.18 eV from measured ones on average, or 21% of their mean depth. Any that it didn't find in the gap (5) count as at its edge. The tests of the method as it's run here weren't blind: the calculation, and our rules for which values count, were refined after results on those cases had been seen, though nothing was fitted to them."}, "values": {"stable_charges": null, "transition_levels": null}}, "DD-RSH-CAM": {"method": {"name": "DD-RSH-CAM supercell at one k-point, with the atoms relaxed from where r²SCAN left them after a search in PBEsol, and also from where the other hybrid did, and corrected for its size", "program": "Our DFT code, after the semilocal runs in VASP 6.6.1, with our own scripts for the search, the relaxations and the size correction", "known_error": "As it's run here, against 42 measured levels of 3d metals on a site (19 in Si or Ge), this method was 0.23 eV off on average, or 19% of the gap (89% at worst), where guessing mid-gap is 24% off. Any that it didn't find in the gap (7) count as at its edge. That missed our pass mark, since it often mistook the change from one guest to another. It gave no value for 3 more. As it's run here, 27 levels of 3d metals were 0.44 eV from measured ones on average, or 51% of their mean depth. We count that as a miss. Any that it didn't find in the gap (7) count as at its edge. It gave no value for 3 more, which may be the harder ones. The tests of the method as it's run here weren't blind: the calculation, and our rules for which values count, were refined after results on those cases had been seen, though nothing was fitted to them."}, "values": {"stable_charges": null, "transition_levels": null}}}, "explaining_quantities": {"about": "These are for the first supercell, and the charges that came out stable, except those whose energy is only an estimate. Each functional relaxes from the last one's structure, and stops once it's predicted to gain under 8 meV more (16 in r²SCAN, after its first step), so distances may be a few hundredths of an Å off its own minimum, or still the last one's. One k-point can split bonds that should be equal, by as much as 6% for a soft centre in a narrow gap, and so a splitting of that size doesn't show a real distortion. A guest's move off its site may be false too. Orbitals are Kohn–Sham ones at the supercell's one k-point, which misses the band edges, and count from that functional's own valence-band top with no correction for the cell's charge, so they aren't transition levels. The nearest atoms needn't all be bonded.", "host_band_edges_on_r²SCAN's_structure_with_the_mean_potentials_aligned": {"r²SCAN": {"valence_band_top_eV": 0.0, "conduction_band_bottom_eV": 8.04}, "HSE06": {"valence_band_top_eV": -1.04, "conduction_band_bottom_eV": 8.41}}, "r²SCAN": {"moments_and_shares": "within VASP's atomic spheres", "nearest_atoms_of_the_replaced_atom_Å": {"F": [2.35, 2.35, 2.35, 2.35, 2.35, 2.35, 2.35, 2.35]}, "by_charge": {"+3": {"is_settled": false, "nearest_atoms_Å": {"F": [1.82, 1.82, 1.82, 1.84, 1.93, 1.93, 1.96, 3.19]}, "guest_off_its_site_Å": 0.28, "largest_move_of_a_host_atom_Å": 0.77, "the_cell's_moment_μB": 1, "moment_on_the_guest_μB": 1.34, "highest_filled_orbital": {"eV": 0.0, "percent_on_the_guest": 20}, "lowest_empty_orbital": {"eV": 0.13, "percent_on_the_guest": 52}}, "+2": {"is_settled": false, "nearest_atoms_Å": {"F": [1.86, 1.87, 1.88, 2.01, 2.02, 2.02, 3.17]}, "guest_off_its_site_Å": 0.25, "largest_move_of_a_host_atom_Å": 0.69, "the_cell's_moment_μB": 2, "moment_on_the_guest_μB": 1.89, "highest_filled_orbital": {"eV": 0.22, "percent_on_the_guest": 48}, "lowest_empty_orbital": {"eV": 2.45, "percent_on_the_guest": 76}}, "+1": {"is_settled": false, "nearest_atoms_Å": {"F": [1.97, 1.97, 1.98, 1.98, 1.98, 1.98, 2.78, 2.78]}, "guest_off_its_site_Å": 0.0, "largest_move_of_a_host_atom_Å": 0.47, "the_cell's_moment_μB": 3, "moment_on_the_guest_μB": 2.7, "highest_filled_orbital": {"eV": 1.47, "percent_on_the_guest": 85}, "lowest_empty_orbital": {"eV": 4.86, "percent_on_the_guest": 82}}, "0": {"is_settled": false, "nearest_atoms_Å": {"F": [2.09, 2.09, 2.1, 2.1, 2.5, 2.5, 2.5, 2.5]}, "guest_off_its_site_Å": 0.0, "largest_move_of_a_host_atom_Å": 0.28, "the_cell's_moment_μB": 4, "moment_on_the_guest_μB": 3.47, "highest_filled_orbital": {"eV": 4.56, "percent_on_the_guest": 91}, "lowest_empty_orbital": {"eV": 6.1, "percent_on_the_guest": 88}}, "-1": {"is_settled": false, "no_atom_moved_in_this_functional": true, "nearest_atoms_Å": {"F": [2.32, 2.32, 2.52, 2.52, 2.53, 2.53, 2.53, 2.53]}, "guest_off_its_site_Å": 0.0, "largest_move_of_a_host_atom_Å": 0.18, "the_cell's_moment_μB": 5, "moment_on_the_guest_μB": 4.05, "highest_filled_orbital": {"eV": 7.12, "percent_on_the_guest": 93}, "lowest_empty_orbital": {"eV": 8.31, "percent_on_the_guest": 28}}, "-3": {"is_settled": false, "nearest_atoms_Å": {"F": [2.51, 2.66, 2.72, 2.79, 2.85], "Ca": [3.17, 3.18]}, "guest_off_its_site_Å": 0.75, "largest_move_of_a_host_atom_Å": 2.15, "the_cell's_moment_μB": 5, "moment_on_the_guest_μB": 3.88, "highest_filled_orbital": {"eV": 6.63, "percent_on_the_guest": 20}, "lowest_empty_orbital": {"eV": 8.49, "percent_on_the_guest": 17}}}}, "HSE06": {"moments_and_shares": "Hirshfeld's and Voronoi's, in our DFT code", "nearest_atoms_of_the_replaced_atom_Å": {"F": [2.35, 2.35, 2.35, 2.35, 2.35, 2.35, 2.35, 2.35]}, "by_charge": {"+3": {"is_settled": false, "nearest_atoms_Å": {"F": [1.83, 1.87, 1.89, 1.89, 1.97, 1.97, 1.97, 3.31]}, "guest_off_its_site_Å": 0.21, "largest_move_of_a_host_atom_Å": 1.03, "the_cell's_moment_μB": 1, "moment_on_the_guest_μB": 1.93, "highest_filled_orbital": {"eV": -0.2, "percent_on_the_guest": 1}, "lowest_empty_orbital": {"eV": 3.09, "percent_on_the_guest": 0}}, "+2": {"is_settled": false, "nearest_atoms_Å": {"F": [1.84, 1.84, 1.86, 2.01, 2.01, 2.01, 3.21]}, "guest_off_its_site_Å": 0.26, "largest_move_of_a_host_atom_Å": 0.71, "the_cell's_moment_μB": 2, "moment_on_the_guest_μB": 1.92, "highest_filled_orbital": {"eV": 0.15, "percent_on_the_guest": 0}, "lowest_empty_orbital": {"eV": 4.38, "percent_on_the_guest": 72}}, "+1": {"is_settled": false, "nearest_atoms_Å": {"F": [1.96, 1.96, 1.97, 1.97, 1.97, 1.97, 2.78, 2.78]}, "guest_off_its_site_Å": 0.0, "largest_move_of_a_host_atom_Å": 0.47, "the_cell's_moment_μB": 3, "moment_on_the_guest_μB": 2.82, "highest_filled_orbital": {"eV": 1.07, "percent_on_the_guest": 76}, "lowest_empty_orbital": {"eV": 6.92, "percent_on_the_guest": 76}}, "0": {"is_settled": false, "nearest_atoms_Å": {"F": [2.11, 2.11, 2.11, 2.11, 2.5, 2.5, 2.5, 2.5]}, "guest_off_its_site_Å": 0.0, "largest_move_of_a_host_atom_Å": 0.27, "the_cell's_moment_μB": 4, "moment_on_the_guest_μB": 3.73, "highest_filled_orbital": {"eV": 4.02, "percent_on_the_guest": 85}, "lowest_empty_orbital": {"eV": 8.34, "percent_on_the_guest": 82}}, "-1": {"is_settled": false, "nearest_atoms_Å": {"F": [2.47, 2.47, 2.47, 2.47, 2.47, 2.48, 2.51, 2.51]}, "guest_off_its_site_Å": 0.0, "largest_move_of_a_host_atom_Å": 0.15, "the_cell's_moment_μB": 5, "moment_on_the_guest_μB": 4.58, "highest_filled_orbital": {"eV": 7.05, "percent_on_the_guest": 90}, "lowest_empty_orbital": {"eV": 9.73, "percent_on_the_guest": 13}}, "-3": {"is_settled": false, "nearest_atoms_Å": {"F": [2.54, 2.66, 2.68, 2.72, 2.79, 2.86], "Ca": [3.19, 3.21]}, "guest_off_its_site_Å": 0.72, "largest_move_of_a_host_atom_Å": 2.14, "the_cell's_moment_μB": 5, "moment_on_the_guest_μB": 4.58, "highest_filled_orbital": {"eV": 7.35, "percent_on_the_guest": 34}, "lowest_empty_orbital": {"eV": 9.93, "percent_on_the_guest": 17}}}}, "DD-RSH-CAM": {"moments_and_shares": "Hirshfeld's and Voronoi's, in our DFT code", "nearest_atoms_of_the_replaced_atom_Å": {"F": [2.35, 2.35, 2.35, 2.35, 2.35, 2.35, 2.35, 2.35]}, "by_charge": {"+3": {"is_settled": false, "nearest_atoms_Å": {"F": [1.83, 1.84, 1.84, 1.86, 1.92, 1.92, 1.94, 3.01]}, "guest_off_its_site_Å": 0.27, "largest_move_of_a_host_atom_Å": 0.76, "the_cell's_moment_μB": 1, "moment_on_the_guest_μB": 1.94, "highest_filled_orbital": {"eV": -0.21, "percent_on_the_guest": 0}, "lowest_empty_orbital": {"eV": 7.31, "percent_on_the_guest": 0}}, "+2": {"is_settled": false, "nearest_atoms_Å": {"F": [1.81, 1.81, 1.82, 1.84, 1.97, 1.98, 1.98, 3.25]}, "guest_off_its_site_Å": 0.26, "largest_move_of_a_host_atom_Å": 0.74, "the_cell's_moment_μB": 2, "moment_on_the_guest_μB": 1.94, "highest_filled_orbital": {"eV": 0.13, "percent_on_the_guest": 0}, "lowest_empty_orbital": {"eV": 9.08, "percent_on_the_guest": 75}}, "+1": {"is_settled": false, "nearest_atoms_Å": {"F": [1.94, 1.94, 1.95, 1.95, 1.95, 1.95, 2.86, 2.87]}, "guest_off_its_site_Å": 0.0, "largest_move_of_a_host_atom_Å": 0.53, "the_cell's_moment_μB": 3, "moment_on_the_guest_μB": 2.83, "highest_filled_orbital": {"eV": 0.19, "percent_on_the_guest": 0}, "lowest_empty_orbital": {"eV": 12.53, "percent_on_the_guest": 76}}, "0": {"is_settled": false, "nearest_atoms_Å": {"F": [2.11, 2.11, 2.11, 2.11, 2.49, 2.49, 2.5, 2.5]}, "guest_off_its_site_Å": 0.0, "largest_move_of_a_host_atom_Å": 0.26, "the_cell's_moment_μB": 4, "moment_on_the_guest_μB": 3.77, "highest_filled_orbital": {"eV": 3.55, "percent_on_the_guest": 83}, "lowest_empty_orbital": {"eV": 13.81, "percent_on_the_guest": 4}}, "-1": {"is_settled": false, "nearest_atoms_Å": {"F": [2.49, 2.49, 2.49, 2.49, 2.49, 2.49, 2.5, 2.5]}, "guest_off_its_site_Å": 0.0, "largest_move_of_a_host_atom_Å": 0.14, "the_cell's_moment_μB": 5, "moment_on_the_guest_μB": 4.65, "highest_filled_orbital": {"eV": 7.22, "percent_on_the_guest": 91}, "lowest_empty_orbital": {"eV": 13.72, "percent_on_the_guest": 10}}, "-3": {"is_settled": false, "nearest_atoms_Å": {"F": [2.62, 2.69, 2.76, 2.77, 2.79, 2.85, 3.13], "Ca": [3.29]}, "guest_off_its_site_Å": 0.6, "largest_move_of_a_host_atom_Å": 2.14, "the_cell's_moment_μB": 5, "moment_on_the_guest_μB": 4.7, "highest_filled_orbital": {"eV": 9.27, "percent_on_the_guest": 34}, "lowest_empty_orbital": {"eV": 13.88, "percent_on_the_guest": 12}}, "-4": {"is_settled": false, "nearest_atoms_Å": {"F": [2.81, 2.88, 2.9, 2.94, 3.07, 3.14], "Ca": [3.24, 3.44, 3.48, 3.5]}, "guest_off_its_site_Å": 0.67, "largest_move_of_a_host_atom_Å": 1.89, "the_cell's_moment_μB": 6, "moment_on_the_guest_μB": 4.9, "highest_filled_orbital": {"eV": 9.83, "percent_on_the_guest": 26}, "lowest_empty_orbital": {"eV": 13.44, "percent_on_the_guest": 19}}}}}, "structure": {"host": {"relaxed_in": "r²SCAN", "relaxed_by": "our DFT code", "cell": {"a": 5.438}, "sites": [["Ca", "4a", 0, 0, 0], ["F", "8c", 0.25, 0.25, 0.25]], "starting_structure": "a measured one from the Crystallography Open Database"}, "defect_in_r²SCAN": {"supercell_vectors_Å": [[-2.719, 5.438, 8.157], [8.157, 5.438, 2.719], [-8.157, 5.438, -2.719]], "the_16_nearest_atoms_from_the_guest_by_charge_Å": {"+3, not settled": [["F", -0.61, 1.15, 1.26], ["F", 1.23, 1.2, -0.61], ["F", 1.19, -0.54, 1.26], ["F", -1.06, -1.01, -1.11], ["F", 1.19, -1.14, -0.99], ["F", -1.07, 1.24, -1.02], ["F", -1.05, -1.14, 1.19], ["F", 1.8, 1.9, 1.83], ["Ca", -2.62, -2.65, 0.2], ["Ca", -2.64, 0.18, -2.65], ["Ca", 0.15, -2.67, -2.66], ["Ca", 2.9, -2.6, 0.1], ["Ca", -2.64, 0.15, 2.9], ["Ca", 0.08, 2.97, -2.58], ["Ca", 2.97, 0.17, -2.59], ["Ca", 0.12, -2.62, 2.96]], "+2, not settled": [["F", 1.23, -0.64, 1.23], ["F", -0.69, 1.22, 1.23], ["F", 1.22, 1.22, -0.71], ["F", -1.08, -1.08, -1.09], ["F", -1.09, -1.14, 1.25], ["F", 1.24, -1.14, -1.1], ["F", -1.13, 1.25, -1.11], ["F", 1.82, 1.87, 1.81], ["Ca", -2.61, -2.65, 0.17], ["Ca", -2.63, 0.15, -2.64], ["Ca", 0.15, -2.66, -2.66], ["Ca", 0.08, 2.89, -2.57], ["Ca", 2.88, -2.59, 0.1], ["Ca", -2.61, 0.11, 2.88], ["Ca", 2.91, 0.12, -2.58], ["Ca", 0.11, -2.62, 2.92]], "+1, not settled": [["F", 1.23, -0.93, 1.22], ["F", -1.22, 0.94, -1.23], ["F", 0.96, -1.23, -1.21], ["F", -1.21, -1.23, 0.96], ["F", -0.97, 1.22, 1.22], ["F", 1.21, 1.23, -0.97], ["F", 1.58, 1.63, 1.6], ["F", -1.59, -1.63, -1.6], ["Ca", 0.0, -2.7, 2.71], ["Ca", -0.01, 2.7, -2.71], ["Ca", 2.72, 0.01, -2.71], ["Ca", -2.72, -0.01, 2.71], ["Ca", 2.72, -2.72, -0.01], ["Ca", -2.73, 2.72, 0.01], ["Ca", 2.75, 0.08, 2.75], ["Ca", 2.73, 2.76, 0.05]], "0, not settled": [["F", -1.17, -1.28, -1.17], ["F", 1.17, 1.28, 1.17], ["F", 1.17, -1.29, 1.17], ["F", -1.17, 1.29, -1.17], ["F", -1.46, 1.4, 1.46], ["F", 1.46, 1.4, -1.46], ["F", -1.46, -1.41, 1.46], ["F", 1.46, -1.41, -1.46], ["Ca", 2.68, 0.0, 2.68], ["Ca", -2.68, 0.0, -2.68], ["Ca", -0.03, 2.71, 2.7], ["Ca", -0.03, -2.71, 2.7], ["Ca", 0.03, 2.71, -2.7], ["Ca", 0.03, -2.71, -2.7], ["Ca", -2.72, 2.71, 0.03], ["Ca", 2.72, 2.71, -0.03]], "-1, not settled": [["F", 1.34, 1.33, 1.34], ["F", -1.34, -1.33, -1.34], ["F", -1.47, 1.44, 1.45], ["F", 1.47, -1.44, -1.45], ["F", 1.46, 1.45, -1.47], ["F", -1.46, -1.45, 1.47], ["F", -1.45, 1.47, -1.46], ["F", 1.45, -1.47, 1.46], ["Ca", -0.02, 2.69, 2.7], ["Ca", 0.02, -2.69, -2.7], ["Ca", 2.7, 2.69, 0.0], ["Ca", -2.7, -2.69, 0.0], ["Ca", 2.7, -0.01, 2.7], ["Ca", -2.7, 0.01, -2.7], ["Ca", -2.71, 2.71, 0.0], ["Ca", 2.71, -2.71, 0.01]], "-3, not settled": [["F", 1.13, 1.97, 1.08], ["F", -2.04, -1.19, 1.1], ["F", 1.15, -1.19, -2.08], ["F", -1.83, 1.78, 0.93], ["F", 1.01, 1.8, -1.88], ["F", -1.86, -1.03, -1.89], ["Ca", 2.27, 0.23, 2.2], ["Ca", -0.27, -2.26, 2.22], ["Ca", 2.24, -2.28, -0.3], ["F", -1.86, 1.85, -1.92], ["F", 2.18, -2.19, 2.16], ["Ca", -0.43, 3.08, 2.24], ["Ca", -3.09, 0.38, 2.26], ["Ca", 2.31, 3.08, -0.45], ["Ca", 2.28, 0.38, -3.15], ["Ca", -0.43, -2.3, -3.16]]}}}, "notes": {"on all the methods": ["Charges from +4 to −4 were calculated, in a supercell of 60 atoms whose images lie 10.2 Å apart. There, at one mean-value k-point, away from Γ, VASP relaxed 56 defect structures with PBEsol, and then, with r²SCAN, the best at each charge that the defect held. A relaxation stops, often at its first step in the second functional, once it is predicted to gain under 4 meV more in the first or 8 meV in the second (16 after its first step), and that gain is counted. One that runs out of steps may have up to 50 meV left. The size correction (after Kumagai and Oba) uses a static permittivity of 7.2.", "Only the nearest neighbours are listed, so longer bonds may be left out.", "Every value leaves out spin–orbit coupling, which in r²SCAN hardly changes the host's gap.", "The host was relaxed with its symmetry kept. On a coarser k-mesh that both codes took, VASP's gap with the supercell's PAW files differs from our DFT code's in HSE06 by −0.006 eV (−0.1%), and in DD-RSH-CAM by −0.030 eV (−0.2%).", "DD-RSH-CAM's share of exact exchange comes from the electronic permittivity in r²SCAN, and wasn't made self-consistent. Fitted to the screening in the random-phase approximation on r²SCAN's bands, its inverse range is 1.51 Å⁻¹.", "The search can miss a lower structure. In the quickest 59 settled defects of a random sample, twelve further random starting structures at each charge that they held lowered the least energy at some Fermi level by over 0.1 eV in 8, in r²SCAN's first supercell, and by up to 1.3 eV (26% of that gap). This record's search had no such random structures.", "To scale any error here, 0.1 eV is 1.1% of this crystal's gap in HSE06. The tests and other runs of ours that the methods' notes cite mostly used earlier builds of the programs."], "on r²SCAN": ["The band edges are HSE06's, by our DFT code, 9.4 eV apart, with the top placed by VASP. Aligned by the mean electrostatic potential, HSE06's valence-band top lies 1.04 eV below r²SCAN's, and its conduction-band bottom 0.37 eV above r²SCAN's, whose gap is 8.04 eV with the supercell's settings. Unless it is said below, a deep level stays put while those edges move, so its depth changes by that edge's shift.", "The defect's levels aren't settled, since at a charge of +4 and 0 a run didn't finish or didn't settle.", "The study goes on without counting those runs of the defect, so none of the numbers below is settled. That leaves no calculated state at a charge of +4, though one there may be stable. It may lie far lower, so any formation energy below may be far too high, and any charge beyond those that were calculated is a guess. It takes more than one electron at once (negative U), and there the charge −2 lies 0.55 eV higher.", "At a charge of +3, with one unpaired electron and 76% of the atoms' spin on one Cr, it has 7 F at 1.82 to 1.96 Å, where Ca had 8 F at 2.35 Å (of which 1 F is now 3.19 Å away), and lies 0.3 Å off the site, and 3 F atoms have moved 0.7 to 0.8 Å towards the defect's site. At a charge of +1, with three unpaired electrons and 99% of the atoms' spin on one Cr, it has 6 F at 1.97 Å, where Ca had 8 F at 2.35 Å (of which 2 F are now 2.78 Å away). At a charge of 0, with four unpaired electrons and 98% of the atoms' spin on one Cr, it has 8 F at 2.09 to 2.50 Å, where Ca had 8 F at 2.35 Å. At a charge of −1, with five unpaired electrons and 98% of the atoms' spin on one Cr, it has 8 F at 2.32 to 2.53 Å, where Ca had 8 F at 2.35 Å.", "Where the energy is below zero, the defect would form until it had moved the Fermi level.", "At a charge of 0 the defect can capture a hole from the valence-band top, which frees 5.08 eV. Its luminescence isn't settled, since its levels aren't, so these numbers are only for information. The atoms then move, by 4.8 amu^½ Å in mass-weighted distance, and give 2.21 eV to phonons, so the emission peaks at 2.87 eV. Of that relaxation, 0.70 eV is the correction for the cell's size, mostly for the ions' polarisation beyond it. The motion and its forces are only those within the cell. By the forces that set off that motion, the phonons' mean energy is 39 meV, and so the Huang–Rhys factor is 56. That makes the band 0.69 eV wide at half its height in the cold, and 0.87 eV at 300 K. The two states' parabolas cross 0.93 eV up, which is the classical barrier to capture without light. Any error in HSE06's gap passes into these energies.", "At a charge of +4, +2, 0, −2 and −4 at least one starting structure didn't settle, or moved atoms too far out for this cell, and is left out. Where Cr has a partly filled d or f shell, its levels are less sure, since r²SCAN misplaces such a shell. That near the valence-band top, and at so high a charge, (+3/+2) may not lie in the gap at all, given the error of the correction for the cell's size. That near the conduction-band bottom, and at so high a charge, (−1/−3) may not lie in the gap at all, given the error of the correction for the cell's size.", "The chemical potentials rest on energies at 0 K in r²SCAN, by our DFT code, of the elements, the host and any competing phases, each relaxed within its symmetry and searched for lower magnetic states in small cells. Those phases were picked from lists of known and predicted crystals by earlier calculations and learned potentials' estimates, so one may have been missed. Unmeasured cells that seem to be only the host with a little of the guest weren't counted."], "on HSE06": ["The defect's levels aren't settled, since at a charge of +4 and 0 a run didn't finish or didn't settle. The study goes on without counting those runs of the defect, so none of the numbers below is settled. That leaves no calculated state at a charge of +4, though one there may be stable. It may lie far lower, so any formation energy below may be far too high, and any charge beyond those that were calculated is a guess.", "Our DFT code then relaxed the perfect cell and ten of the defect's structures in HSE06, on the same lattice. The perfect cell's atoms hardly moved. The valence-band top is the perfect cell's highest level, moved by HSE06's step from its k-point to the true top, and the gap of 9.4 eV is HSE06's by our DFT code.", "At each structure's end our DFT code searched for a lower electronic state, with the net spin free. The atoms were held in that search, so it can miss a state that is lower only once they have moved. For the states that count it found none more than 0.03 eV lower.", "At a charge of +3 the defect was also relaxed from the structure and spin that it has in DD-RSH-CAM, which gave the state that counts, whose gain on relaxing is from there. At a charge of −4 the defect was also relaxed from the structure and spin that it has in DD-RSH-CAM, which gave the state that counts, whose gain on relaxing is from there.", "It takes more than one electron at once (negative U), and there the charge −2 lies 0.56 eV higher.", "At a charge of +3, with one unpaired electron and 65% of the atoms' spin on one Cr, it has 7 F at 1.83 to 1.97 Å, where Ca had 8 F at 2.35 Å (of which 1 F is now 3.31 Å away), and 2 F atoms have moved 0.9 to 1.0 Å off their sites. At a charge of +2, with two unpaired electrons and 96% of the atoms' spin on one Cr, it has 7 F at 1.84 to 2.01 Å, where Ca had 8 F at 2.35 Å (of which 1 F is now 3.21 Å away), and lies 0.3 Å off the site, and 4 F atoms have moved 0.6 to 0.7 Å off their sites. At a charge of +1, with three unpaired electrons and 94% of the atoms' spin on one Cr, it has 6 F at 1.97 Å, where Ca had 8 F at 2.35 Å (of which 2 F are now 2.78 Å away). At a charge of 0, with four unpaired electrons and 93% of the atoms' spin on one Cr, it has 8 F at 2.11 to 2.50 Å, where Ca had 8 F at 2.35 Å. At a charge of −1, with five unpaired electrons and 92% of the atoms' spin on one Cr, it has 8 F at 2.47 to 2.51 Å, where Ca had 8 F at 2.35 Å.", "The defect's own relaxation in HSE06 gained 0.60 eV at +3, 0.02 eV at +2, 0.01 eV at +1, 0.01 eV at 0, 0.03 eV at −1, 0.02 eV at −2, 0.02 eV at −3 and 0.06 eV at −4.", "At a charge of 0 the defect can capture a hole from the valence-band top, which frees 4.88 eV. Its luminescence isn't settled, since its levels aren't, so these numbers are only for information. The atoms then move, by 5.3 amu^½ Å in mass-weighted distance, and give 2.56 eV to phonons, so the emission peaks at 2.32 eV. Of that relaxation, 0.76 eV is the correction for the cell's size, mostly for the ions' polarisation beyond it. The motion and its forces are only those within the cell. By the forces that set off that motion, the phonons' mean energy is 40 meV, and so the Huang–Rhys factor is 64. That makes the band 0.75 eV wide at half its height in the cold, and 0.93 eV at 300 K. The two states' parabolas cross 0.53 eV up, which is the classical barrier to capture without light. Any error in HSE06's gap passes into these energies.", "At a charge of +4, +2, 0, −2 and −4 at least one starting structure didn't settle, or moved atoms too far out for this cell, and is left out. Where Cr has a partly filled d or f shell, its levels are less sure, since its starting structures and spins come from semilocal functionals, and a hybrid too can misplace such a shell. That near the valence-band top, and at so high a charge, (+3/+2) may not lie in the gap at all, given the error of the correction for the cell's size. That near the conduction-band bottom, and at so high a charge, (−1/−3) may not lie in the gap at all, given the error of the correction for the cell's size."], "on DD-RSH-CAM": ["The defect's levels aren't settled, since at a charge of +4 and 0 a run didn't finish or didn't settle. The study goes on without counting those runs of the defect, so none of the numbers below is settled. That leaves no calculated state at a charge of +4, though one there may be stable. It may lie far lower, so any formation energy below may be far too high, and any charge beyond those that were calculated is a guess.", "Our DFT code then relaxed the perfect cell and nine of the defect's structures in DD-RSH-CAM, on the same lattice. The perfect cell's atoms hardly moved. The valence-band top is the perfect cell's highest level, moved by DD-RSH-CAM's step from its k-point to the true top, and the gap of 13.3 eV is DD-RSH-CAM's by our DFT code. DD-RSH-CAM's share of exact exchange falls from 100% at short range to 46% at long range, which is the inverse of the crystal's electronic permittivity, and is half way between at 0.3 Å.", "At each structure's end our DFT code searched for a lower electronic state, with the net spin free. The atoms were held in that search, so it can miss a state that is lower only once they have moved. At a charge of −4 the state that counts is that search's, with six unpaired electrons, and lies 0.18 eV below the state with four unpaired electrons from which the search began, which is part of its gain on relaxing.", "At a charge of +3 the defect was also relaxed from the structure and spin that it has in HSE06, which gave no clearly lower state that it holds tightly.", "That puts (+3/+2) 9.34 eV, (+2/+1) 7.21 eV, (+1/0) 4.36 eV, (0/−1) 1.70 eV and (−1/−3) 0.21 eV below HSE06's conduction-band bottom.", "At a charge of +3, with one unpaired electron and 97% of the atoms' spin on one Cr and one F, it has 7 F at 1.83 to 1.94 Å, where Ca had 8 F at 2.35 Å (of which 1 F is now 3.01 Å away), and lies 0.3 Å off the site, and 3 F atoms have moved 0.7 to 0.8 Å towards the defect's site. At a charge of +2, with two unpaired electrons and 97% of the atoms' spin on one Cr, it has 7 F at 1.81 to 1.98 Å, where Ca had 8 F at 2.35 Å (of which 1 F is now 3.25 Å away), and lies 0.3 Å off the site, and 4 F atoms have moved 0.6 to 0.7 Å off their sites. At a charge of +1, with three unpaired electrons and 94% of the atoms' spin on one Cr, it has 6 F at 1.94 Å, where Ca had 8 F at 2.35 Å (of which 2 F are now 2.87 Å away). At a charge of 0, with four unpaired electrons and 94% of the atoms' spin on one Cr, it has 8 F at 2.11 to 2.50 Å, where Ca had 8 F at 2.35 Å. At a charge of −1, with five unpaired electrons and 93% of the atoms' spin on one Cr, it has 8 F at 2.49 Å, where Ca had 8 F at 2.35 Å.", "The defect's own relaxation in DD-RSH-CAM gained 0.95 eV at +3, 0.16 eV at +2, 0.08 eV at +1, 0.01 eV at 0, 0.07 eV at −1, 0.06 eV at −2, 0.11 eV at −3 and 0.32 eV at −4.", "At a charge of 0 the defect can capture a hole from the valence-band top, which frees 7.46 eV. Its luminescence isn't settled, since its levels aren't, so these numbers are only for information. The atoms then move, by 6.0 amu^½ Å in mass-weighted distance, and give 3.01 eV to phonons, so the emission peaks at 4.45 eV. Of that relaxation, 0.80 eV is the correction for the cell's size, mostly for the ions' polarisation beyond it. The motion and its forces are only those within the cell. By the forces that set off that motion, the phonons' mean energy is 41 meV, and so the Huang–Rhys factor is 73. That makes the band 0.83 eV wide at half its height in the cold, and 1.02 eV at 300 K. The two states' parabolas cross 1.6 eV up, which is the classical barrier to capture without light. Any error in DD-RSH-CAM's gap passes into these energies.", "At a charge of +4, +2, 0, −2 and −4 at least one starting structure didn't settle, or moved atoms too far out for this cell, and is left out. Where Cr has a partly filled d or f shell, its levels are less sure, since its starting structures and spins come from semilocal functionals, and a hybrid too can misplace such a shell. That near the conduction-band bottom, and at so high a charge, (−3/−4) may not lie in the gap at all, given the error of the correction for the cell's size."]}, "run_times": ["HSE06 single point, with a search for lower states, in our DFT code, 2 runs (60 atoms): 194 to 810 s each on 8 vCPUs (AMD EPYC, Intel Xeon).", "HSE06 relaxation, with a search for lower states, in our DFT code, 12 runs (60 atoms): 82 to 1,774 s each on 8 vCPUs (AMD EPYC, Intel Xeon).", "HSE06 band edges of the host in our DFT code (3 atoms): 7 s on 16 vCPUs (AMD EPYC).", "DD-RSH-CAM single point, with a search for lower states, in our DFT code, 2 runs (60 atoms): 270 to 1,505 s each on 8 vCPUs (AMD EPYC, Intel Xeon).", "DD-RSH-CAM relaxation, with a search for lower states, in our DFT code, 12 runs (60 atoms): 139 to 4,354 s each on 8 vCPUs (AMD EPYC, Intel Xeon).", "DD-RSH-CAM band edges of the host in our DFT code (3 atoms): 8 s on 16 vCPUs (AMD EPYC)."]}